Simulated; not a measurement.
{"formula": "ZnInGaO4", "space_group": "Cmcm", "property": "point defect", "of": {"defect": "Ga on In's site"}, "method": {"name": "HSE06 supercell at one k-point, with the atoms held where r²SCAN left them after a search in PBEsol, and corrected for its size", "program": "VASP 6.6.1, with our DFT code for the band gap and the permittivities, and pydefect 0.10.1 for the correction", "known_error": "This sort of defect wasn't checked systematically, but donors' levels deeper than 0.1 eV were 0.3 eV from measured ones on average, and anion vacancies' 0.5 eV."}, "notes": ["Charges from +2 to −2 were calculated, in a supercell of 84 atoms whose images lie 9.8 Å apart. There, at one mean-value k-point, away from Γ, VASP relaxed 15 defect structures with PBEsol, and then, with r²SCAN, the best at each charge that the defect held. A relaxation stops, often at its first step in the second functional, once it is predicted to gain under 4 meV more in the first or 8 meV in the second, and that gain is counted. One that runs out of steps may have up to 50 meV left. The size correction (after Kumagai and Oba) uses a static permittivity of 9 to 23 by axis.", "An electron that might trap itself beside it wasn't sought.", "The remaining notes are on the crystal's structure and ground state.", "The gap of an oxide of Zn, Cd, In or tetravalent Sn in r²SCAN is often half the real one."], "caution": "Some of these results are doubtful; see the notes after them.", "values": {"stable_charges": null, "transition_levels": null}, "structure": {"cell": {"a": 5.797, "b": 8.96, "c": 6.419}, "sites": [["Zn", "4c", 0, 0.3383, 0.25], ["In", "4a", 0, 0, 0], ["Ga", "4c", 0, 0.6536, 0.25], ["O", "8f", 0, 0.2367, 0.5119], ["O", "8g", 0.2389, 0.5086, 0.25]], "relaxed_in": "r²SCAN", "starting_structure": "a calculated one from the Alexandria database"}, "ground_state": {"method": "r²SCAN", "program": "our DFT code", "energy_above_hull_meV_per_atom": 62, "magnetic_order": "none"}, "notes_on_the_results": {"notes": ["VASP then ran HSE06 on two of the defect's structures and on the perfect cell, with the atoms held. Those are the states that were stable in r²SCAN or might become so, and the hybrid hasn't tested any other charge. The valence-band top is the perfect cell's highest level, moved by r²SCAN's step from its k-point to the true top, and the gap of 2.7 eV is HSE06's by our DFT code.", "Its levels in HSE06 aren't settled, since the study in r²SCAN, with self-interaction taken out, traps a hole on it, and the hybrid binds it less than that study does, and by under 0.6 eV if at all, on a structure from that study.", "Counting from the valence-band top, the study from r²SCAN's energies, in the same gap, has (+1/0) at 0.59 eV. That study's energy at a charge of +1 isn't plain r²SCAN's, whose self-interaction tends to spread a carrier. The trapped hole's energy is taken from its orbital, as calculated in the same structure without that carrier. Not all of that study's levels are settled.", "These further numbers aren't settled. By HSE06's own states, at +1 and 0, (+1/0) lies 0.30 eV above the valence-band top.", "The remaining notes are on the crystal's structure and ground state.", "Another structure of this formula, one from the Materials Project in space group R3m, lies 40 meV per atom below the crystal."]}, "run_times": {"this_property": ["Our DFT code, r²SCAN single point (14 atoms, 60 k-points): 9 s on 4 vCPUs (AMD EPYC).", "Our DFT code, HSE06 single point (14 atoms, 64 k-points): 37 s on 16 vCPUs (AMD EPYC).", "Our DFT code, r²SCAN single point with band energies (14 atoms, 180 k-points, bands at 4 k-points): 11 s on 4 vCPUs (AMD EPYC).", "Our DFT code, r²SCAN DFPT Γ-point phonons, permittivity and Born charges with their ground state (14 atoms, 96 k-points, further k-points of its own for the field's response): 45 s on 16 vCPUs (AMD EPYC).", "pydefect, finite-size charge corrections, 20 runs: 2 to 7 s each on 4 vCPUs (AMD EPYC), summing to 73 s.", "Its runs, timed or not, include those on the perfect crystal, and the semilocal search for the defect's structures."]}}